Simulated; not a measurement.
{"title": "A matched pair for the selective deposition of HfO₂: HfCp₂Cl₂, with aniline as the inhibitor, on W(110) and on SiO₂", "precursor": "HfCp₂Cl₂ [dichlorobis(cyclopentadienyl)hafnium]", "inhibitor": "aniline", "co-reactant": "H₂O [water]", "series": ["Selective deposition: each precursor, after aniline, on two surfaces. The first is bare W(110), and the second is amorphous SiO₂ with 4.1 OH per nm²", "Selective deposition: HfCp₂Cl₂ [dichlorobis(cyclopentadienyl)hafnium], after each inhibitor, on two surfaces. The first is bare W(110), and the second is amorphous SiO₂ with 4.1 OH per nm²"], "method": "Plane-wave PAW DFT, on periodic slabs. Learned potentials quenched any glass and proposed the poses and paths, and r²SCAN+rVV10 refined the lowest, so it gives the structures, bond lengths and charges. The other functionals' energies are single points on those structures, with hybrids only where the slab has a gap. A lower pose or path may exist, and only a few sorts of first reaction were searched. On a layer those were up to three sorts at what is left of the surface, and one attack on the inhibitor.", "known_errors": "Such calculations failed our test of whether they predict a measured selectivity. A kinetic rule, which we fixed beforehand, turned their energies into a call of growth on one surface, on the other, or with no selectivity. It was right for 22 of 50 published cases (44%), where always saying “no selectivity” is right for 25. Of the 25 selective cases it got 6 and had 3 backwards, and it called 9 of the other 25 selective. Where all the functionals agreed it was right for 19 of 38. On 24 further cases it got 11, as does that same guess. This tests the slabs, the energies and that rule together, and says nothing of any one energy's accuracy. The simpler comparisons of rates that are given here weren't tested themselves, and neither they nor the methods' agreement should be read as a forecast of whether or where a film grows. Each surface is one small, ideal patch, which is taken to stay as it is. A rate is that of the most reactive site that was found, however scarce, so a face with few such sites can seem as reactive as one with many. Steps, grain boundaries, dirt, later reactions, the precursor's decomposition in the gas and the growth of nuclei are left out, so a ratio of first steps' rates isn't a film's selectivity. This method's transition states missed our check against measurements: r²SCAN+rVV10 put 18 of 19, mostly of small molecules on silicon and metals, lower against the gas than experiments do, and was off by 0.38 eV on average (76% of their mean size, or 3.7 decades in a rate at 250 °C), and rev-vdW-DF2 by 0.30 eV (59%). A second check judged r²SCAN+rVV10's mean errors by pass marks that we fixed beforehand. Its measurements are mostly of small molecules, and its desorptions mostly of weakly bound ones, near 200 K. The 55 free-energy barriers to desorption from metals were 22% off, mostly too high, which passes, but is no better than guessing one value for all (rev-vdW-DF2 was 30% off, mostly too low, and misses). Without Au and Ag r²SCAN+rVV10's error is 32%, which would miss. The 31 on bare oxides and graphite were 18% off, which passes (rev-vdW-DF2 was 29% off, and misses). The 20 prefactors of desorption were 1.5 decades off, mostly too high, which only just passes, but is no better than guessing one value for all. The 16 free-energy barriers to a first reaction on metals were 26% off, mostly too low, which misses (rev-vdW-DF2 was 26% off, mostly too low, and misses). The 14 free-energy barriers to a layer's decomposition on metals were 51% off, mostly too high, which misses, and is no better than guessing one value for all (rev-vdW-DF2 was 50% off, and misses). The worst was four times too high, in a perfect layer that left its fragments no free site, and 3 more layers gave no value. The 10 chances that a precursor reacts at a collision were 4.2 decades off, too high in 8, which misses, and is no better than guessing one value for all (rev-vdW-DF2 was 4.0 decades off, too high in 8, and misses). About half of those references are our estimates from the dose that saturates a face, whereas the calculation is for its best site. The 12 chances that H₂ or CH₄ reacts at a collision with a metal were 1.6 decades off, too high in 12, which passes (rev-vdW-DF2 was 1.0 decades off, too high in 10, and passes). The 43 full layers' densities were 27% off, which misses. On metals the outcome was right for 42 of 43 molecules that react on heating, and 18 of 27 that leave whole, which misses. Another 5 of its slowest cases hadn't ended. No rate was checked for a precursor of Mo, Ru or Hf, on a native oxide, or for any precursor on a layer. The SiO₂ slab isn't in its lowest form. The values here count from the slab as it was prepared, unless they say otherwise.", "definitions": "Energies are electronic ones, in eV, with no zero-point term. A binding energy, a top and a reaction energy count from the surface and the molecule apart, and are negative where they lie lower. A reaction's top is its highest saddle, or what stands in for one, and its products may lie higher still. Its barrier is that top above the whole molecule's bound state, as it's given. No barrier was searched between that state and the gas or a path's start, so the desorption barrier is taken as the binding's size. A reaction's values are those of the site where its path was followed, and its product may lie lower at another. A table of the fastest reaction's rates takes each method's own fastest at each temperature. But on a layer each reaction's way in from the gas was followed too, and gives the top where it's the harder step. A layer's loss counts from the intact layer, with any co-reactant apart. It's that of one of the better-held molecules, so a weaker one may go sooner, and the last ones later. A method that has no value for it is given r²SCAN+rVV10's in the fates. Those and the uptakes are a freshly dosed layer's, before any co-reactant. A star marks what is bound to the surface, and ·H a molecule or ligand that has taken up a hydrogen.", "rates": {"about": "Rates are by transition-state theory, from each named method's energies on r²SCAN+rVV10's structures, with a value for each temperature. The spread is the range of the methods' logarithms. rev-vdW-DF2 and optB88-vdW are close kin, so their agreement shows little. Gases are ideal, with their translation, rigid rotation, symmetry number and spin. Calculated vibrations are r²SCAN+rVV10's harmonic ones, of the whole molecule and of the surface's light atoms that it engages. A small imaginary one counts as real, and any under 50 cm⁻¹ is raised to that. Estimated vibrations come from a rule of ours, which turns a gas's rigid motions into soft vibrations and is fitted to calculated ones, so their prefactors are only typical ones. On 919 calculated states, most of them outside that fit, it misses the free energy's thermal part by 12% on average (about 13-fold in a rate at 280 °C), and by far more with bulky ligands, so it's shifted to match a like calculated state where there is one. For a bulky precursor that is bonded or reacting on an insulator's layer, that shift instead comes from fits of ours to how tightly its structure is held, made on about 4,000 calculated states. With each face left out in turn, they miss those states' thermal part by 5% on average (about threefold in a rate at 250 °C). They're less sure in the most crowded states, and at a top that is no saddle. On a conductor's layer the same fits are used, and are less sure, since they were made on insulators. They're corrected there by half of their mean miss on the clean face, for that precursor or else for others. Every site is taken to cover 0.2 nm², to match the calculated one, to ignore its neighbours and to trap each molecule that strikes it while it's empty. Desorption follows from that by detailed balance. “At once” marks a constant over kT/h, about 10¹³ s⁻¹, where this theory fails and no spread is given. A reaction's rate is how fast an unreacted site is converted for good, if that were its only reaction. A product can fall back until its by-product leaves, or until a further step uses it up, which is assumed to take a second. Only the time that a site spends unreacted is counted, so a rate can exceed that step's. A reaction with no barrier, whose product lies below the bound molecule, is taken straight from the gas, with no wait as that molecule, so its rate is an upper limit. A layer's group that leaves as a molecule counts as lost only once it's in the gas. An H atom that splits off an arriving molecule on a metal is assumed not to return. The rate includes the wait for a molecule, so it can't exceed the collisions, and methods that all reach that limit may still differ on the barrier. Tunnelling, other conformers and a weakly bound molecule's free gliding are left out, so the spread isn't the whole error. These are single steps on an ideal face, and not rates of growth.", "celsius": [150, 250, 350], "pressures_Pa": {"precursor": 10, "inhibitor": 100, "co-reactant": 100}}, "surfaces": {"W(110)": {"is": "bare W(110)", "work_function_eV": {"r²SCAN+rVV10": 4.99}}, "SiO₂": {"is": "amorphous SiO₂ with 4.1 OH per nm²", "note": "This is one patch of 1.5 nm² of one glass, whose sites differ from each other and from other patches'. It has strained small rings, and hollows about 5 Å deep.", "its_form_here": "These are the values of another form of the surface, 0.02 eV below the prepared one in r²SCAN+rVV10, to which it relaxed once a molecule was taken off.", "slab's_band_edges_from_the_vacuum_eV": {"r²SCAN+rVV10": {"highest_filled": -7.93, "lowest_empty": -1.73}, "HSE06-D3(BJ)": {"highest_filled": -8.87, "lowest_empty": -1.55}}}}, "precursor_on_the_clean_surfaces": {"W(110)": {"cell": "1.13 nm², 64 atoms before the gas, 3×3 k-points and 510 eV", "doubts": ["Some of these results are doubtful; see the notes after them."], "whole_molecule": {"held_by": "4 bonds between its C and the face's W, 4 bonds between its Cl and the face's W, 3 bonds between its Hf and the face's W and 1 bond between its H and the face's W", "shortest_distances_Å": {"its C to the face's W": 2.22, "its Cl to the face's W": 2.51, "its Hf to the face's W": 3.09}, "its_most_stretched_bond": "Hf–C, by 23%", "bader_charge_of_the_bound_molecule_e": -1.36, "binding_energy_eV": {"r²SCAN+rVV10": -2.34, "rev-vdW-DF2": -1.89, "optB88-vdW": -1.59, "spread": "0.75 eV (32%)"}, "vibrations": "calculated", "desorption": {"log10_prefactor_per_second_at_250_C": 18.8, "log10_rate_constant_per_second": {"r²SCAN+rVV10": [-10.9, -5.2, -1.4], "rev-vdW-DF2": [-5.5, -0.9, 2.3], "optB88-vdW": [-2.0, 2.0, 4.7], "spread": [8.9, 6.1]}}}, "fastest_reaction_by_r²SCAN+rVV10_at_250_C": {"equation": "HfCp₂Cl₂ → Hf(C₅H₅)₂Cl* + Cl*", "doubts": ["Some of these results are doubtful; see the notes after them."], "sort": "scission of its Hf–Cl bond", "bader_charge_of_the_gas's_atoms_at_its_end_e": -0.89, "reaction_energy_eV": {"r²SCAN+rVV10": -2.8, "rev-vdW-DF2": -2.36, "optB88-vdW": -2.14, "spread": "0.66 eV (24%)"}, "vibrations": "calculated", "notes_on_the_results": {"doubts": ["No barrier was found on the path to its product, so its rate is an upper limit.", "Its reaction energy is that of a lower form of the product, to which no way was calculated."]}}, "other_reactions": [{"equation": "HfCp₂Cl₂ → HfC₁₀H₈Cl* + H* + H* + Cl*, in which further bonds part too", "doubts": ["Some of these results are doubtful; see the notes after them."], "r²SCAN+rVV10": {"reaction_energy_eV": -6.07}, "notes_on_the_results": {"doubts": ["One of its bonds parts where no saddle was located, so its saddle is that of another stage.", "Its saddle is very loose, or another motion's.", "Bonds other than its own changed too, and the energies include that.", "Its reaction energy is that of a lower form of the product, to which no way was calculated."]}}], "notes_on_the_results": {"doubts": ["The bound molecule has a bond far longer than in the gas (Hf–C, by 23%), so it's only loosely called whole."]}}, "SiO₂": {"cell": "1.45 nm², 101 atoms before the gas, 1×1 k-points and 540 eV", "whole_molecule": {"held_by": "1 hydrogen bond between its Cl and the face's H", "shortest_distances_Å": {"its Cl to the face's H": 2.09}, "bader_charge_of_the_bound_molecule_e": 0.07, "binding_energy_eV": {"r²SCAN+rVV10": -1.31, "rev-vdW-DF2": -1.22, "optB88-vdW": -1.56, "HSE06-D3(BJ)": -1.51, "ωB97M-V": -1.39, "spread": "0.34 eV (26%)"}, "vibrations": "calculated", "desorption": {"log10_prefactor_per_second_at_250_C": 18.4, "log10_rate_constant_per_second": {"r²SCAN+rVV10": [4.0, 6.7, 8.6], "rev-vdW-DF2": [5.1, 7.6, 9.3], "optB88-vdW": [1.0, 4.3, 6.6], "HSE06-D3(BJ)": [1.6, 4.8, 7.0], "ωB97M-V": [3.0, 6.0]}}}, "fastest_reaction_by_r²SCAN+rVV10_at_250_C": {"equation": "O–H* + HfCp₂Cl₂ → O–Hf(C₅H₅)₂Cl* + HCl", "sort": "exchange of its Cl with the face's O–H", "lengths_at_its_top_Å": {"O–H, parting": 1.08, "H–Cl, forming": 1.72, "Hf–O, forming": 2.19}, "reaction_energy_with_the_by_product_in_the_gas_eV": {"rev-vdW-DF2": -0.16, "optB88-vdW": -0.34, "HSE06-D3(BJ)": -0.26, "ωB97M-V": -0.26}, "desorption_barrier_of_the_by_product_eV": {"r²SCAN+rVV10": 0.3, "rev-vdW-DF2": 0.26, "optB88-vdW": 0.33, "HSE06-D3(BJ)": 0.27, "ωB97M-V": 0.26, "spread": "0.07 eV (23%)"}, "vibrations": "calculated", "log10_prefactor_per_second_at_250_C": 11.3, "notes_on_the_results": {"doubts": ["A path with a saddle 0.41 eV lower was passed over, for its poorer product or its other stages."]}}, "other_reactions": [{"equation": "O–H* + HfCp₂Cl₂ → O–Hf(C₅H₅)Cl₂* + CpH", "r²SCAN+rVV10": {"reaction_energy_with_the_by_product_in_the_gas_eV": -0.76}, "notes_on_the_results": {"doubts": ["A neighbouring proton served, and at the path's end its group hasn't got the reacting group's own in return."]}}]}}, "inhibitor_on_the_clean_surfaces": {"W(110)": {"cell": "1.13 nm², 64 atoms before the gas, 3×3 k-points and 510 eV", "whole_molecule": {"held_by": "10 bonds between its C and the face's W and 1 bond between its N and the face's W", "shortest_distances_Å": {"its C to the face's W": 2.19, "its N to the face's W": 2.28}, "its_most_stretched_bond": "C–C, by 6%", "bader_charge_of_the_bound_molecule_e": -1.12, "binding_energy_eV": {"r²SCAN+rVV10": -3.68, "rev-vdW-DF2": -3.2, "optB88-vdW": -2.91, "spread": "0.77 eV (21%)"}, "vibrations": "calculated", "desorption": {"log10_prefactor_per_second_at_250_C": 19.5, "log10_rate_constant_per_second": {"r²SCAN+rVV10": [-24.6, -16.1, -10.4], "rev-vdW-DF2": [-18.8, -11.5, -6.5], "optB88-vdW": [-15.3, -8.7, -4.2], "spread": [9.3, 7.4, 6.2]}}}, "fastest_reaction_by_r²SCAN+rVV10_at_250_C": {"equation": "aniline → NHPh* + H*, by N–H scission", "doubts": ["Some of these results are doubtful; see the notes after them."], "sort": "scission of its N–H bond", "lengths_at_its_top_Å": {"N–H, parting": 1.38}, "bader_charge_of_the_gas's_atoms_at_its_end_e": -1.82, "reaction_energy_eV": {"r²SCAN+rVV10": -3.94, "rev-vdW-DF2": -3.4, "optB88-vdW": -3.14, "spread": "0.80 eV (20%)"}, "vibrations": "calculated", "log10_prefactor_per_second_at_250_C": 13.5, "notes_on_the_results": {"doubts": ["By r²SCAN+rVV10 at 250 °C its H could return within a second, so its rate holds only if that H is carried off.", "Its reaction energy is that of a lower form of the product, to which no way was calculated."]}}, "other_reactions": [{"equation": "aniline → C₆H₆N* + H*, by C–H scission", "r²SCAN+rVV10": {"reaction_energy_eV": -3.82}}]}, "SiO₂": {"cell": "1.45 nm², 101 atoms before the gas, 1×1 k-points and 540 eV", "whole_molecule": {"held_by": "1 hydrogen bond between its N and the face's H", "shortest_distances_Å": {"its N to the face's H": 1.73}, "bader_charge_of_the_bound_molecule_e": 0.11, "binding_energy_eV": {"r²SCAN+rVV10": -1.13, "rev-vdW-DF2": -1.03, "optB88-vdW": -1.3, "HSE06-D3(BJ)": -1.16, "ωB97M-V": -1.17, "spread": "0.27 eV (24%)"}, "vibrations": "calculated", "desorption": {"log10_prefactor_per_second_at_250_C": 17.4, "log10_rate_constant_per_second": {"r²SCAN+rVV10": [5.1, 7.5, 9.0], "rev-vdW-DF2": [6.3, 8.5, 9.9], "optB88-vdW": [3.1, 5.8, 7.7], "HSE06-D3(BJ)": [4.7, 8.8], "ωB97M-V": [4.7, 7.1, 8.7]}}}, "fastest_reaction_by_r²SCAN+rVV10_at_250_C": {"equation": "OH* + aniline → NHPh* + H₂O", "doubts": ["Some of these results are doubtful; see the notes after them."], "sort": "condensation of its N–H with the face's O–H group", "lengths_at_its_top_Å": {"N–H, parting": 1.34, "O–H, parting": 1.34, "Si–N, forming": 1.85, "H–O, forming": 1.18}, "desorption_barrier_of_the_by_product_eV": {"r²SCAN+rVV10": 0.5, "rev-vdW-DF2": 0.38, "optB88-vdW": 0.46, "HSE06-D3(BJ)": 0.39, "ωB97M-V": 0.47, "spread": "0.12 eV (24%)"}, "vibrations": "calculated", "log10_prefactor_per_second_at_250_C": 11.8, "notes_on_the_results": {"doubts": ["An approximate top stands in for its transition state, so its rate is rough.", "Its top is a saddle that a separate search of ours found, and wasn't converged again here."]}}, "other_reactions": [{"equation": "aniline → NHPh* + H*, by N–H scission, opening one of the face's Si–O bonds", "r²SCAN+rVV10": {"reaction_energy_eV": -0.46}, "notes_on_the_results": {"doubts": ["At 250 °C its product mostly falls back."]}}]}}, "inhibitor_layers": {"W(110)": {"form": "a layer of C₆H₆N from aniline, held by N–W and C–W bonds (aniline → C₆H₆N* + ½ H₂)", "molecules_in_the_cell": 4, "molecules_per_nm2": 2.7, "height_Å": 3.5, "bonds_to_the_face": {"N–W": {"for_each_molecule": 2.0, "mean_Å": 2.21}, "C–W": {"for_each_molecule": 6.0, "mean_Å": 2.4}}, "share_of_the_face_hidden_from_above": 0.9, "widest_opening_from_above_Å": 1.9, "widest_opening_with_one_missing_Å": 4.2, "energy_of_adding_the_first_eV": {"r²SCAN+rVV10": -3.16, "rev-vdW-DF2": -2.84, "optB88-vdW": -2.62, "spread": "0.54 eV (17%)"}, "loss_by_H₂O": {"equation": "C₆H₆N* + H₂O → aniline + OH*", "doubts": ["Some of these results are doubtful; see the notes after them."], "note": "In r²SCAN+rVV10 its top is crossed far faster than this, and the rate is set by the escape of what leaves.", "vibrations": "calculated", "notes_on_the_results": {"doubts": ["The layer is crowded, in that its weakest molecule gains 1.6 eV less than a lone one in r²SCAN+rVV10. Any one molecule's loss can relieve that, so a fast loss may only thin the layer."]}}}, "SiO₂": {"form": "a layer of C₆H₆N from aniline, held by N–Si bonds, in place of some of the face's OH (aniline + OH* → C₆H₆N* + H₂O)", "molecules_in_the_cell": 5, "molecules_per_nm2": 3.4, "height_Å": 3.9, "bonds_to_the_face": {"N–Si": {"mean_Å": 1.7}}, "hydrogen_bonds": {"the face's O–H to its N": {"for_each_molecule": 0.2, "mean_Å": 1.78}, "its N–H to the face's O": {"for_each_molecule": 0.2, "mean_Å": 2.17}}, "share_of_the_face_hidden_from_above": 0.81, "widest_opening_from_above_Å": 3.2, "widest_opening_with_one_missing_Å": 4.3, "energy_of_adding_the_first_eV": {"r²SCAN+rVV10": 0.11, "rev-vdW-DF2": 0.12, "optB88-vdW": -0.07, "HSE06-D3(BJ)": -0.05, "ωB97M-V": 0.0, "spread": "0.19 eV (173%)"}, "notes_on_the_results": {"doubts": ["By r²SCAN+rVV10 this form wouldn't be taken up in 100 s at 100 Pa and then stay for a second, between 100 and 300 °C, so the layer may not form.", "At 200 °C, with the inhibitor at 100 Pa and what it gives off at 0.1 Pa, this layer's free energy is about 0.4 eV a cell above that of a layer of 1 molecule, by r²SCAN+rVV10 and a lone molecule's thermal terms. So it would fill only with more of the inhibitor, or less of that gas."]}}}, "precursor_on_a_full_layer": {"W(110)": {"cell": "1.48 nm², with 136 atoms in the slab and its layer, 2×2 k-points and a cutoff of 510 eV", "whole_molecule": {"held_by": "no bond or hydrogen bond, going by distances", "shortest_distances_Å": {"its H to an inhibitor's H": 2.06}, "height_of_its_Hf_above_the_undisturbed_layer's_highest_heavy_atom_Å": 1.6, "bader_charge_of_the_bound_molecule_e": -0.01, "binding_energy_eV": {"r²SCAN+rVV10": -0.92, "rev-vdW-DF2": -0.78, "optB88-vdW": -1.02, "spread": "0.24 eV (26%)"}, "vibrations": "estimated", "desorption": {"log10_prefactor_per_second_at_250_C": 17.6, "log10_rate_constant_per_second": {"r²SCAN+rVV10": [8.0, 9.8, 11.1], "rev-vdW-DF2": [9.6, 11.2, 12.2], "optB88-vdW": [6.8, 8.9, 10.3], "spread": [2.8, 2.3, 1.9]}}}, "other_reactions": [{"equation": "HfCp₂Cl₂ → C₁₀H₉Cl₂Hf* + H*, by C–H scission", "r²SCAN+rVV10": {"reaction_energy_eV": -0.33}}, {"equation": "[C₆H₆N]* + HfCp₂Cl₂ → Cl* + [C₆H₆N]Hf(C₅H₅)₂Cl*, where the inhibitor's group is in square brackets", "doubts": ["Some of these results are doubtful; see the notes after them."], "r²SCAN+rVV10": {"reaction_energy_eV": -0.91}, "notes_on_the_results": {"doubts": ["Its saddle wasn't followed down to the reactants and the products."]}}]}, "SiO₂": "It wasn't calculated, since this layer isn't shown to stay at any of these temperatures, by any of the methods."}, "precursor_on_a_layer_with_one_molecule_missing": {"W(110)": {"cell": "1.48 nm², with 123 atoms in the slab and its layer, 2×2 k-points and a cutoff of 510 eV", "not_searched": ["The products of scission of its Hf–Cl bond didn't keep their bonds as DFT relaxed them."], "whole_molecule": {"held_by": "bonding of its C to the face's W", "shortest_distances_Å": {"its C to the face's W": 2.18}, "height_of_its_Hf_above_the_undisturbed_layer's_highest_heavy_atom_Å": 1.9, "bader_charge_of_the_bound_molecule_e": -1.29, "binding_energy_eV": {"r²SCAN+rVV10": -1.52, "rev-vdW-DF2": -1.23, "optB88-vdW": -1.14, "spread": "0.38 eV (25%)"}, "vibrations": "estimated", "desorption": {"log10_prefactor_per_second_at_250_C": 19.6, "log10_rate_constant_per_second": {"r²SCAN+rVV10": [1.9, 5.3, 7.6], "rev-vdW-DF2": [5.4, 10.0], "optB88-vdW": [6.5, 9.0, 10.7]}}}, "fastest_reaction_by_r²SCAN+rVV10_at_250_C": {"equation": "HfCp₂Cl₂ → C₁₀H₉Cl₂Hf* + H*, by C–H scission", "doubts": ["Some of these results are doubtful; see the notes after them."], "sort": "scission of one of its C–H bonds", "lengths_at_its_top_Å": {"C–H, parting": 1.36}, "reaction_energy_eV": {"r²SCAN+rVV10": -1.68, "rev-vdW-DF2": -1.4, "optB88-vdW": -1.5, "spread": "0.28 eV (17%)"}, "vibrations": "estimated", "log10_prefactor_per_second_at_250_C": 13.8, "notes_on_the_results": {"doubts": ["By r²SCAN+rVV10 at 250 °C its H could return within a second, so its rate holds only if that H is carried off."]}}}, "SiO₂": "It wasn't calculated, since this layer isn't shown to stay at any of these temperatures, by any of the methods."}, "comparison": {"about": "These are calculated steps on ideal slabs, and no forecast of whether or where a film grows, even where the methods agree. A rule that we built on such steps called 22 of 50 published cases of selective deposition rightly (44%), where always saying “no selectivity” gets 25. What follows comes from the same states as the rates above. The precursor's uptake is how often an empty site gains it for at least a second. Where the bound molecule stays that long, every collision is assumed to count, less any that a calculated saddle before that state turns back. Otherwise it's the collisions times the chance of its likeliest reaction that leaves its central atom there. It has a range where a product can fall back or carry that atom off, or where the whole molecule, if it ignored its neighbours, would fill most sites but leaves within a second, as the further step that uses that state up takes a second or no time. Where r²SCAN+rVV10 has a by-product leave within that second, its calculated exit is the further step, and gives no range. By our own criterion the inhibitor stays where a lone molecule takes the layer's form within 100 s at 100 Pa, and then can't return to the gas within a second. A form that loses an H to a metal, or an acidic one to a bare metallic nitride's N or a metal's adsorbed O (whose hop to the metal is assumed), stays instead unless it's over 0.2 eV uphill in free energy, with that H adsorbed or gone as H₂ at 0.1 Pa, and always where we lack the H's energy. The layer is then taken to be complete, unless heat removes one of its molecules, or takes one over the top of a scission on a metal (other than a β hydrogen's), within a second, which may only thin it, and the precursor then has no rate. Nor has it where a form that wouldn't last crosses such a top, or loses one of two fragments other than H, sooner than it returns to the gas. Otherwise, where no form stays the surface is taken to be clean, though a few molecules may still break there, and where only another form does, whose layer wasn't calculated, the precursor has no rate. A layer is full by our own cut-off on what a further molecule gains, and a missing molecule's site is as it was before the inhibitor came. Further bonds, cross-links and reactions of a molecule's leftover ligands are left out, and only a few sorts of loss were searched. A form that has given off a by-product is assumed not to return, though on a hydroxylated oxide it might, by taking a neighbouring OH's proton.", "the_inhibitor's_fate": {"W(110)": {"note": "These leave out its decomposition, which has no calculated rate.", "r²SCAN+rVV10": ["stays unless it decomposes", "stays unless it decomposes", "stays unless it decomposes"], "rev-vdW-DF2": ["stays unless it decomposes", "stays unless it decomposes", "stays unless it decomposes"], "optB88-vdW": ["stays unless it decomposes", "stays unless it decomposes", "stays unless it decomposes"]}, "SiO₂": {"r²SCAN+rVV10": ["reacts too slowly to stay", "reacts too slowly to stay", "reacts too slowly to stay"], "rev-vdW-DF2": ["reacts too slowly to stay", "reacts too slowly to stay", "reacts too slowly to stay"], "optB88-vdW": ["reacts too slowly to stay", "reacts too slowly to stay", "reacts too slowly to stay"], "HSE06-D3(BJ)": ["reacts too slowly to stay", "reacts too slowly to stay", "reacts too slowly to stay"], "ωB97M-V": ["reacts too slowly to stay", "reacts too slowly to stay", "reacts too slowly to stay"]}}, "log10_of_the_precursor's_uptake_on_W(110)_over_that_on_SiO₂": {"without the inhibitor": {"r²SCAN+rVV10": ["0.0 to 2.0", 3.6], "rev-vdW-DF2": [3.9, 4.5, 4.9], "optB88-vdW": ["0.0 to 1.1", 2.2]}}, "at_250_C": {"the inhibitor": "By r²SCAN+rVV10, on W(110) the inhibitor stays unless it decomposes, and on SiO₂ it reacts too slowly to stay. On W(110) no rate is given for the layer's loss by heat. On SiO₂ the inhibitor would react in about 10^4.9 s, so a longer dose or a slightly lower barrier would leave some of it. On SiO₂ the inhibitor's own barrier is rough, as its top is no saddle.", "without the inhibitor": "By r²SCAN+rVV10, on W(110) the precursor binds by 2.3 eV and stays, and is assumed to be taken up at every collision, which is an upper limit, as any barrier on its way in is left out. On W(110) its bound state already has a bond far longer than in the gas, and so is partly reacted. On SiO₂ the precursor is taken up by reacting (O–H* + HfCp₂Cl₂ → O–Hf(C₅H₅)₂Cl* + HCl), at about 10^1 s⁻¹. On SiO₂ that reaction may have an easier way than the one that is given, so the rate may be too low. Its calculated uptake is at least tenfold faster on W(110) by all 3 methods. It's over 1 s⁻¹ on both by r²SCAN+rVV10 and optB88-vdW."}}, "run_times": {"about": "Measured hours of all the calculations that this pair draws on, most of which other records share. A card is a GPU.", "programs": ["dft", "dft", "PET-MAD-S 1.6.0", "simple-dftd3 1.7"], "r²SCAN+rVV10": {"core_hours": 1077.87, "card_hours": 0.45}, "rev-vdW-DF2": {"core_hours": 138.25}, "optB88-vdW": {"core_hours": 157.55}, "HSE06-D3(BJ)": {"core_hours": 2.76, "card_hours": 0.14}, "ωB97M-V": {"core_hours": 7.07, "card_hours": 0.28}, "searches, and other runs": {"core_hours": 524.82, "card_hours": 0.31}}}